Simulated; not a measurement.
{"series": "Capture at the (+1/0) level of O_i in 4H-SiC, alone and with a neighbouring defect", "what_changes": "the neighbour", "about": "These values are gathered from the members' own records, and the series may have further members that aren't given here. A pair of members is compared in the methods that have both. The methods disagree on it if two put it in opposite orders, each by more than any stated margin, and it's otherwise too close to tell if one is within that margin. Signs are counted likewise. A percentage is null where the mean size is within the margin. Agreement between methods doesn't show that they're right.", "quantities": [{"quantity": "the level above the valence band, in eV", "methods_and_checks": ["DFT, in supercells of 120 to 224 sites, with the screened hybrid HSE06, r²SCAN with 1/ε∞ of exact exchange (DD-r²SCAN), the middle-range hybrid HISS and plain r²SCAN. Each has its own band edges and its own curves, along the line between the two charges' minima. A small v is a vacancy. HSE06's levels passed their lab check, missing 55 measured ones, mostly in Si, Ge and GaN, by 0.13 eV on average (10% of the gap), while HISS's and r²SCAN's failed it. HSE06's differences within a host missed by 0.14 eV, nearly their own mean size, its only three in oxides were about 0.4 eV too shallow, and no gate oxide or silicon nitride was checked."], "members": [{"member": "v_Si–O_i", "note": "It lies on the hexagonal site of Si. Its own record has further notes. The search for starts, in HSE06 or r²SCAN, met a state well under its own lowest v_Si–O_i(+1), at this charge or another, in which the host had rearranged further or another defect had formed. That state wasn't taken as a start. The search for starts, in HSE06 or r²SCAN, met a state well under its own lowest v_Si–O_i(0), at this charge or another, in which the host had rearranged further or another defect had formed. That state wasn't taken as a start.", "HSE06": 0.7, "DD-r²SCAN": 0.69, "HISS": 0.88, "r²SCAN": 0.24}, {"member": "B_C–O_i", "note": "It lies on the hexagonal site of C. 0 is never the stable charge. Its own record has further notes.", "DD-r²SCAN": 1.93, "HISS": 2.2, "r²SCAN": 1.41}, {"member": "B_Si–O_i", "note": "It lies on the hexagonal site of Si. Its own record has further notes. The search for starts, in HSE06 or r²SCAN, met a state well under its own lowest B_Si–O_i(+1), at this charge or another, in which the host had rearranged further or another defect had formed. That state wasn't taken as a start.", "HSE06": 0.78, "DD-r²SCAN": 0.75, "HISS": 0.96, "r²SCAN": 0.28}, {"member": "C_Si–O_i", "note": "It lies on the quasi-cubic site of Si. Its own record has further notes. The search for starts, in HSE06 or r²SCAN, met a state well under its own lowest C_Si–O_i(+1), at this charge or another, in which the host had rearranged further or another defect had formed. That state wasn't taken as a start.", "HSE06": 1.03, "DD-r²SCAN": 1.26, "HISS": 1.41, "r²SCAN": 0.71}, {"member": "C_i–O_i", "note": "Its own record has further notes.", "HSE06": 2.0, "DD-r²SCAN": 2.19, "HISS": 2.38, "r²SCAN": 1.64}, {"member": "F_C–O_i", "note": "It lies on the quasi-cubic site of C. Its own record has further notes. In F_C–O_i(+1), F has left its site. In F_C–O_i(0), F has left its site.", "HSE06": 2.88, "DD-r²SCAN": 3.02, "HISS": 3.32, "r²SCAN": 2.4}, {"member": "F_i–O_i", "note": "0 is never the stable charge. Its own record has further notes.", "HSE06": 1.49, "HISS": 1.79, "r²SCAN": 0.89}, {"member": "Mg_Si–O_i", "note": "It lies on the quasi-cubic site of Si. Its own record has further notes.", "HSE06": 0.28, "HISS": 0.52, "r²SCAN": 0.09}, {"member": "Al_Si–O_i", "note": "It lies on the quasi-cubic site of Si. It's outside the gap in r²SCAN.", "HSE06": 0.31, "HISS": 0.4, "r²SCAN": -0.02}, {"member": "Si_C–O_i", "note": "It lies on the quasi-cubic site of C. +1 is never the stable charge.", "HSE06": 1.09, "DD-r²SCAN": 1.25, "HISS": 1.34, "r²SCAN": 0.76}, {"member": "Cl_C–O_i", "note": "It lies on the quasi-cubic site of C.", "HSE06": 2.65, "DD-r²SCAN": 2.75}, {"member": "Sc_Si–O_i", "note": "It lies on the quasi-cubic site of Si. Its own record has further notes.", "HSE06": 0.26, "DD-r²SCAN": 0.42, "r²SCAN": 0.04}, {"member": "Ti_Si–O_i", "note": "It lies on the quasi-cubic site of Si. It's outside the gap in r²SCAN.", "HSE06": 0.09, "DD-r²SCAN": 0.26, "HISS": 0.33, "r²SCAN": -0.18}, {"member": "Ga_Si–O_i", "note": "It lies on the quasi-cubic site of Si.", "HSE06": 0.56, "DD-r²SCAN": 0.57, "HISS": 0.68}, {"member": "Ge_Si–O_i", "note": "It lies on the quasi-cubic site of Si. Its own record has further notes. It's outside the gap in r²SCAN."}, {"member": "As_Si–O_i", "note": "It lies on the quasi-cubic site of Si. 0 is never the stable charge.", "HSE06": 3.01, "DD-r²SCAN": 3.14, "HISS": 3.49, "r²SCAN": 2.5}]}, {"quantity": "the mean of the two charges' relaxation energies, in eV"}, {"quantity": "the classical barrier to capturing an electron, in eV, where the level is in the gap and the curves give one under 2.5", "methods_and_checks": ["DFT, in supercells of 120 to 224 sites, with the screened hybrid HSE06, r²SCAN with 1/ε∞ of exact exchange (DD-r²SCAN), the middle-range hybrid HISS and plain r²SCAN. Each has its own band edges and its own curves, along the line between the two charges' minima. A small v is a vacancy. These missed their lab check: half of 16 in HSE06 were 0.12 to 2.3 eV where the measured activation energy is under 0.09, so a high one doesn't show that the real capture is slow."], "members": [{"member": "v_Si–O_i", "note": "It lies on the hexagonal site of Si. Its own record has further notes. HSE06's is 1.0 to 1.6, by where the extension begins. HISS's rests on an extended curve."}, {"member": "B_C–O_i", "note": "It lies on the hexagonal site of C. 0 is never the stable charge. Its own record has further notes. HSE06's is not found, as the level stops moving."}, {"member": "B_Si–O_i", "note": "It lies on the hexagonal site of Si. Its own record has further notes. HSE06's and HISS's rest on an extended curve.", "HSE06": 0.0, "HISS": 0.0}, {"member": "C_Si–O_i", "note": "It lies on the quasi-cubic site of Si. Its own record has further notes. HSE06's is not found, as the level stops moving."}, {"member": "C_i–O_i", "note": "Its own record has further notes. HSE06's is not found, as the level stops moving."}, {"member": "F_C–O_i", "note": "It lies on the quasi-cubic site of C. Its own record has further notes. In F_C–O_i(+1), F has left its site. In F_C–O_i(0), F has left its site. HSE06's, DD-r²SCAN's, HISS's and r²SCAN's rest on an extended curve.", "HSE06": 0.01, "DD-r²SCAN": 0.08, "HISS": 0.01, "r²SCAN": 0.0}, {"member": "F_i–O_i", "note": "0 is never the stable charge. Its own record has further notes. HSE06's, DD-r²SCAN's, HISS's and r²SCAN's rest on an extended curve.", "DD-r²SCAN": 0.07, "r²SCAN": 0.09}, {"member": "Mg_Si–O_i", "note": "It lies on the quasi-cubic site of Si. Its own record has further notes. HSE06's is over 2.5."}, {"member": "Al_Si–O_i", "note": "It lies on the quasi-cubic site of Si. HSE06's is over 2.5."}, {"member": "Si_C–O_i", "note": "It lies on the quasi-cubic site of C. +1 is never the stable charge."}, {"member": "Cl_C–O_i", "note": "It lies on the quasi-cubic site of C. HSE06's, DD-r²SCAN's and r²SCAN's rest on an extended curve.", "HSE06": 0.01, "DD-r²SCAN": 0.07, "r²SCAN": 0.0}, {"member": "Sc_Si–O_i", "note": "It lies on the quasi-cubic site of Si. Its own record has further notes. HSE06's is over 2.5."}, {"member": "Ti_Si–O_i", "note": "It lies on the quasi-cubic site of Si. HSE06's, DD-r²SCAN's and HISS's rest on an extended curve."}, {"member": "Ga_Si–O_i", "note": "It lies on the quasi-cubic site of Si. HSE06's, DD-r²SCAN's, HISS's and r²SCAN's rest on an extended curve."}, {"member": "Ge_Si–O_i", "note": "It lies on the quasi-cubic site of Si. Its own record has further notes. HSE06's is not found, as the level stops moving."}, {"member": "As_Si–O_i", "note": "It lies on the quasi-cubic site of Si. 0 is never the stable charge. HSE06's, DD-r²SCAN's, HISS's and r²SCAN's rest on an extended curve.", "HSE06": 0.02, "DD-r²SCAN": 0.0, "HISS": 0.01}]}, {"quantity": "the classical barrier to capturing a hole, in eV, where the level is in the gap and the curves give one under 2.5", "methods_and_checks": ["DFT, in supercells of 120 to 224 sites, with the screened hybrid HSE06, r²SCAN with 1/ε∞ of exact exchange (DD-r²SCAN), the middle-range hybrid HISS and plain r²SCAN. Each has its own band edges and its own curves, along the line between the two charges' minima. A small v is a vacancy. These missed their lab check: half of 16 in HSE06 were 0.12 to 2.3 eV where the measured activation energy is under 0.09, so a high one doesn't show that the real capture is slow."], "members": [{"member": "v_Si–O_i", "note": "It lies on the hexagonal site of Si. Its own record has further notes. HSE06's, DD-r²SCAN's and HISS's rest on an extended curve. In HSE06 and DD-r²SCAN v_Si–O_i(+1) changes its electronic state on the way to the valence band, probably as its remaining electron hops to the carrier's atom.", "HSE06": 0.01, "DD-r²SCAN": 0.01, "r²SCAN": 0.0}, {"member": "B_C–O_i", "note": "It lies on the hexagonal site of C. 0 is never the stable charge. Its own record has further notes. r²SCAN's rests on an extended curve.", "r²SCAN": 0.04}, {"member": "B_Si–O_i", "note": "It lies on the hexagonal site of Si. Its own record has further notes.", "HSE06": 0.0, "DD-r²SCAN": 0.0, "HISS": 0.01, "r²SCAN": 0.08}, {"member": "C_Si–O_i", "note": "It lies on the quasi-cubic site of Si. Its own record has further notes. HSE06's, DD-r²SCAN's, HISS's and r²SCAN's rest on an extended curve.", "HSE06": 0.05, "DD-r²SCAN": 0.02, "HISS": 0.02}, {"member": "C_i–O_i", "note": "Its own record has further notes. HSE06's, HISS's and r²SCAN's rest on an extended curve."}, {"member": "F_C–O_i", "note": "It lies on the quasi-cubic site of C. Its own record has further notes. In F_C–O_i(+1), F has left its site. In F_C–O_i(0), F has left its site. HSE06's is over 2.5."}, {"member": "F_i–O_i", "note": "0 is never the stable charge. Its own record has further notes.", "DD-r²SCAN": 0.02, "HISS": 0.01}, {"member": "Mg_Si–O_i", "note": "It lies on the quasi-cubic site of Si. Its own record has further notes. HISS's rests on an extended curve. In HSE06 the carrier moves to other atoms on the way to the valence band, and the curves follow it.", "HSE06": 0.0, "HISS": 0.01, "r²SCAN": 0.02}, {"member": "Al_Si–O_i", "note": "It lies on the quasi-cubic site of Si.", "HSE06": 0.01, "DD-r²SCAN": 0.01, "HISS": 0.01}, {"member": "Si_C–O_i", "note": "It lies on the quasi-cubic site of C. +1 is never the stable charge. HSE06's, DD-r²SCAN's, HISS's and r²SCAN's rest on an extended curve.", "r²SCAN": 0.01}, {"member": "Cl_C–O_i", "note": "It lies on the quasi-cubic site of C. HSE06's is over 2.5."}, {"member": "Sc_Si–O_i", "note": "It lies on the quasi-cubic site of Si. Its own record has further notes. HSE06's and DD-r²SCAN's rest on an extended curve.", "HSE06": 0.01, "DD-r²SCAN": 0.0, "HISS": 0.0, "r²SCAN": 0.04}, {"member": "Ti_Si–O_i", "note": "It lies on the quasi-cubic site of Si.", "DD-r²SCAN": 0.07, "HISS": 0.07}, {"member": "Ga_Si–O_i", "note": "It lies on the quasi-cubic site of Si.", "HSE06": 0.01, "DD-r²SCAN": 0.02, "HISS": 0.02, "r²SCAN": 0.01}, {"member": "Ge_Si–O_i", "note": "It lies on the quasi-cubic site of Si. Its own record has further notes. HSE06's, DD-r²SCAN's and HISS's rest on an extended curve."}, {"member": "As_Si–O_i", "note": "It lies on the quasi-cubic site of Si. 0 is never the stable charge. HSE06's is over 2.5. r²SCAN's rests on an extended curve."}]}]}